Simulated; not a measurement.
{"step": "CH3C(CH2)CH2* → CH3C(CH)CH2* + H*", "face": "θ-CuAl₂(101)", "about": "Part of a network of reactions for the thermal atomic layer deposition of CuAl2 on itself. The slab was cut from the crystal at rev-vdW-DF2's lattice (a = 6.044, c = 4.870 Å), and is 6.3 Å thick, with its lowest 42% of atoms held and Al and Cu outermost. In rev-vdW-DF2 its surface energy is 20% above that of the lowest face that was tried, (001), at chemical potentials midway between those of the film's equilibria with its two neighbouring solids. In rev-vdW-DF2's tests of this slab with Cl, CO and an adatom, a finer k-mesh than the energies' moved an energy of adsorption by up to 0.03 eV (2.5%), a wider cell (where the site was the same) by 0.01 eV (1.1%), and more held layers by 0.11 eV (10.4%), where the percentages are of those energies' mean size. By rev-vdW-DF2's static energies this ending would take up more Al even at the film's Al-poor limit, so a lone fragment here binds to a face that would probably be partly covered. The film is taken to be this form of the crystal, though it may grow in another, or be amorphous.", "method": "Plane-wave PAW DFT in our DFT code. rev-vdW-DF2 made the structures and vibrations, from starts that learned potentials proposed, and r²SCAN+rVV10, optB88-vdW and RPBE are single points on those structures. optB88-vdW is close kin to rev-vdW-DF2, so their agreement shows little, and RPBE has no dispersion, so it binds large fragments too weakly. A star marks what is adsorbed. Each fragment is alone in its cell on a clean face, where a film that grows is crowded and rough. Energies are electronic, with no zero-point energy unless they say so. The slab is Al48Cu24, with its lowest 30 atoms held, in a cell of 1.41 nm² by 25 Å, with a dipole correction. Its k-mesh is 2×2 shifted for structures and 3×3 shifted for energies, which are extrapolated from a Gaussian smearing of 0.2 eV. Each energy had a search for lower electronic states. rev-vdW-DF2's also tested for a magnet, and the other methods have spin only where it found one. Wavenumbers are with the slab held still, so by the reduced mass the stretch of a bond to one of its atoms is too low, by up to about half where that atom is much the lighter. Reactants and products are each at their lowest found, and apart, from runs that aren't among those timed here. Atoms count as bonded within 1.22 times the sum of their covalent radii plus 0.1 Å, and hollows of different stacking aren't told apart.", "search": "The learned potential PET-MAD began 18 scans and 40 guesses with the bonds half made, and refined the lowest, which it also tried at 24 other places. Another learned potential climbed from 32 copies of the lowest tops. DFT tried 3 of the lowest paths, and a lower one may exist. Moves between sites and conformers are taken to be faster than the step. One calculator jumped between all these structures, which is the likely cause of any warning on its trajectory's energy.", "known_errors": ["Against 15 barriers of small molecules on Ru, Rh, Ir and NiAl, derived from measurements (three are those of functionals that match molecular beams, one of them RPBE), the mean absolute error was 0.41 eV (46% of the mean size) in rev-vdW-DF2, 0.50 (55%) in r²SCAN+rVV10, 0.35 (39%) in optB88-vdW and 0.16 (18%) in RPBE. On average rev-vdW-DF2 put the 7 from the gas 0.56 eV (77%) too low, the 5 splittings on the surface 0.29 eV (31%) too low and the 3 recombinations 0.28 eV (22%) too high. In rev-vdW-DF2, 29 differences between them of over 0.2 eV (0.87 on average) were 58% off, and 86% had the right sign. So rev-vdW-DF2 missed our pass mark (0.2 eV and 25%, with differences under 50% off and 85% right in sign). RPBE met it. Trends between faces are barely tested. No measured case had a halogen, a precursor or a large ligand, or was on Mo or a silicide.", "A random 162 steps were searched again on PET-MAD alone, about three times as hard and from another seed. In rev-vdW-DF2 its top was over 0.1 eV lower (about 14% of a typical barrier) in 24, and that much higher in 11. Only 10 of the lower ones were converged saddles that lead to the products, and those were at most 0.5 eV lower.", "As a test of the program alone, VASP made r²SCAN+rVV10 single points on the same structures for 1099 steps of smaller fragments without spin. Its barriers differed from our DFT code's by a mean 0.004 eV (0.6% of their mean size), and by at most 0.03."], "outcome": "The top is a saddle that was converged on DFT's forces, with a negative curvature along its mode. DFT relaxations from its two sides gave the structures before and after it. Those could stop at 0.05 eV/Å, so either may be a shelf and no true minimum.", "top_above_the_reactants_eV": {"rev-vdW-DF2": 1.19, "r²SCAN+rVV10": 1.08, "optB88-vdW": 1.25, "RPBE": 1.26, "range": "0.18 eV, 15% of their mean size (0.17 eV without RPBE)"}, "reaction_energy_eV": {"rev-vdW-DF2": 0.2, "r²SCAN+rVV10": 0.12, "optB88-vdW": 0.18, "RPBE": 0.26, "range": "0.14 eV, 74% of their mean size (0.08 eV without RPBE)", "signs": "agree"}, "rates": {"about": "By transition-state theory, at kT/h over the highest in free energy of the top and the two sides, with no tunnelling, diffusion or count of equivalent paths. Where two fragments meet, a constant is per site, and is to be multiplied by both coverages. The adsorbate's atoms vibrate harmonically on a rigid slab, with imaginary modes and those under 50 cm⁻¹ raised to that, which understates the entropy of what is loosely bound.", "°C": [200, 300, 400], "forward": {"rev-vdW-DF2_zero_point_change_to_the_top_eV": -0.18, "rev-vdW-DF2_prefactor_over_the_top_at_300_°C_per_s": "3.5e+12", "log10_rate_constant_per_s": {"rev-vdW-DF2": [1.8, 3.7, 5.1], "r²SCAN+rVV10": [2.9, 4.6, 5.9], "optB88-vdW": [1.1, 3.2, 4.6], "RPBE": [1.0, 3.1, 4.6], "range": [1.9, 1.5, 1.3], "range_without_RPBE": [1.8, 1.4, 1.3]}}, "backward": {"rev-vdW-DF2_zero_point_change_to_the_top_eV": -0.05, "rev-vdW-DF2_prefactor_over_the_top_at_300_°C_per_s": "1.1e+13", "log10_rate_constant_per_s": {"rev-vdW-DF2": [3.0, 4.8, 6.0], "r²SCAN+rVV10": [3.2, 5.0, 6.2], "optB88-vdW": [2.1, 4.0, 5.4], "RPBE": [2.9, 4.7, 6.0], "range": [1.1, 1.0, 0.8], "range_without_RPBE": [1.1, 1.0, 0.8]}}}, "in_rev-vdW-DF2": {"apart": {"CH3C(CH2)CH2*": "C to 1 Al; C to 1 Cu", "CH3C(CH)CH2*": "C to 1 Al and 1 Cu; C to 1 Al", "H*": "H to 1 Al and 1 Cu"}, "along_the_path": {"before": {"eV_against_the_top_on_the_structures_mesh": -0.93, "parting_C1–H3_Å": 1.09, "bonded": "C to 1 Al (×2)"}, "top": {"eV_against_the_top_on_the_structures_mesh": 0.0, "parting_C1–H3_Å": 1.56, "bonded": "C to 1 Al and 1 Cu; H to 1 Cu; C to 1 Al"}, "after": {"eV_against_the_top_on_the_structures_mesh": -0.54, "parting_C1–H3_Å": 2.58, "bonded": "C to 1 Al and 1 Cu; H to 1 Al and 1 Cu; C to 1 Al"}}, "at_the_top": {"bonds_to_the_slab_Å": {"C1–Al(s)": [2.15], "C1–Cu(s)": [2.15], "H3–Cu(s)": [1.65], "C5–Al(s)": [2.04]}, "own_bonds_Å": {"C1–C4": 1.39, "C4–C5": 1.47, "C4–C8": 1.5}, "bader_charge_e": -1.33, "bader_charges_e": {"C1": -0.63, "C4": 0.01, "C5": -0.58, "C8": 0.02}, "work_function_eV": {"clean": 4.6, "with_it": 4.14}, "d_band_centre_of_the_bonded_atoms_when_clean_eV": -3.3, "largest_move_of_a_slab_atom_Å": 0.17, "wavenumbers_cm-1": "1060i 78 99 144 165 200 305 312 451 504 581 607 674 852 891 923 983 1019 1063 1134 1248 1336 1360 1387 1418 1420 1459 2884 2916 2925 2963 3000 3024", "structure_Å": "C1 0.00 0.00 1.27; H2 -0.07 1.03 1.66; H3 -1.55 -0.01 1.10; C4 0.72 -0.88 2.08; C5 0.67 -2.33 1.87; H6 -0.32 -2.73 2.18; H7 1.45 -2.88 2.41; C8 1.60 -0.36 3.17; H9 1.64 0.74 3.19; H10 2.62 -0.74 3.04; H11 1.25 -0.72 4.16; Al(s) 0.85 0.63 -0.59; Cu(s) -1.22 -0.88 -0.26; Al(s) 0.47 -2.80 -0.10"}}, "doubts": ["Some of these results are doubtful; see the notes after them."], "notes_on_the_results": {"doubts": ["CH3C(CH2)CH2* moves an atom of the slab by 0.81 Å, so it doesn't simply lie on the face as that was cut."]}, "run_times": ["a search for a fragment's poses with the learned potential PET-MAD (83 atoms): 448 s on 16 vCPUs (Intel Xeon).", "a search for a step's saddles with the learned potential PET-MAD (83 atoms): 680 s on 16 vCPUs (Intel Xeon).", "rev-vdW-DF2 search for a saddle and its ends in our DFT code, with the learned potential PET-MAD choosing the steps (83 atoms): 642 s on 16 vCPUs (AMD EPYC).", "rev-vdW-DF2 relaxation of a slab in our DFT code (72 atoms): 53 s on 16 vCPUs (Intel Xeon).", "rev-vdW-DF2 single point on a slab in our DFT code, with a search for lower electronic states, 3 runs (72 to 83 atoms): 18 to 295 s each on 16 vCPUs (AMD EPYC, Intel Xeon).", "r²SCAN+rVV10 single point on a slab in our DFT code, with a search for lower electronic states, 2 runs (72 to 83 atoms): 177 to 322 s each on 16 vCPUs (Intel Xeon).", "optB88-vdW single point on a slab in our DFT code, with a search for lower electronic states, 2 runs (72 to 83 atoms): 32 to 61 s each on 16 vCPUs (Intel Xeon).", "RPBE single point on a slab in our DFT code, with a search for lower electronic states, 2 runs (72 to 83 atoms): 27 to 111 s each on 16 vCPUs (AMD EPYC, Intel Xeon).", "searches for saddles and their ends with a learned potential, and not DFT (83 atoms): 28 s on one shared H100.", "rev-vdW-DF2 force constants of an adsorbate by finite differences in our DFT code, 2 runs (83 atoms): 339 to 594 s each on 16 vCPUs (AMD EPYC, Intel Xeon)."]}